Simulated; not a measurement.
{"formula": "Ti6NiAl2", "space_group": "P-62m", "property": "orbital make-up of the electronic states", "method": {"name": "r²SCAN, with Löwdin's projections of the states", "program": "our DFT code", "known_error": "In our tests on 61 crystals, our DFT code and VASP agreed within 0.05 eV on a centre and 1 point on a share nine times in ten, but another choice of orbitals often changes a share by 10 to 60% of itself, and typically moves a centre by 0.1 eV, or by 0.3 for an early metal's d and 0.7 for a metal's p."}, "notes": ["Our DFT code projects the states on free atoms' orbitals, made orthogonal by Löwdin's method, and our own script averages over energy, so counts and shares are approximate.", "A shell's centre is the mean energy of the middle 80% of its filled states, over all its element's atoms, and its marks are the means around their 10% and 90% points. Its count includes its share of the bonds, so a formally empty shell has one too.", "Energies are from the Fermi level, and states are counted down to −12 eV, or −17 for Ti 3d and Al 3p. A shell may have gaps between its marks, so its centre is a mean and needn't be a level. Weight in a distant band can pull a mark far out, and the centre too.", "Densities of states are of both spins, and are converged to about 5%, except beside narrow peaks and in dips. Those at the Fermi level are averaged over about 0.1 eV, so beside a steep edge they take in its tail.", "The rest of the states lies in shells that aren't named, such as most elements' outer s, or in no orbital, as between the atoms. Most metals' empty p shells aren't projected on, so their neighbours' counts and shares take in part of that weight."], "structure": {"cell": {"a": 7.395, "c": 3.067}, "sites": [["Ti", "3f", 0.3942, 0, 0], ["Ti", "3g", 0.7429, 0, 0.5], ["Ni", "1a", 0, 0, 0], ["Al", "2d", "1/3", "2/3", 0.5]], "relaxed_in": "r²SCAN", "starting_structure": "a calculated one from the Alexandria database"}, "values": {"filled_shells": {"Ti 3d": {"electrons_per_atom": 2.9, "centre_eV": -1.28, "lower_mark_eV": -3.4, "upper_mark_eV": -0.2}, "Ni 3d": {"electrons_per_atom": 8.7, "centre_eV": -2.89, "lower_mark_eV": -3.4, "upper_mark_eV": -1.8}, "Al 3p": {"electrons_per_atom": 2.6, "centre_eV": -2.26, "lower_mark_eV": -5.0, "upper_mark_eV": -0.7}}, "states_at_the_fermi_level_per_eV_per_atom": 0.96, "mean_states_per_eV_per_atom_in_ranges_from_the_fermi_level": {"−1.5 to 0 eV": 1.17, "−0.3 to 0 eV": 1.21, "0 to 0.3 eV": 0.84, "0 to 1.5 eV": 1.09}, "shares_at_the_fermi_level_percent": {"Ti 3d": 80, "Al 3p": 6, "Ni 3d": 3, "the rest": 10}, "states_at_the_fermi_level_per_eV_per_atom_of_its_element": {"Ti 3d": 1.16, "Ni 3d": 0.3, "Al 3p": 0.25}}, "ground_state": {"method": "r²SCAN", "program": "our DFT code", "energy_above_hull_meV_per_atom": 33, "magnetic_order": "none"}, "notes_on_the_results": {"notes": ["Within 1.5 eV of the Fermi level the density of states, per eV and atom and averaged over about 0.1 eV, is highest (1.81) at +1.20 eV. Within 1.5 eV of the Fermi level it is lowest (0.82) at +0.25 eV."]}, "run_times": {"this_property": ["Our DFT code, r²SCAN single point with density of states (9 atoms, 432 k-points, 2,100-point k-mesh for the density of states): 60 s on 4 vCPUs (AMD EPYC)."]}}